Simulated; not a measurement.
{"formula": "TiRhZn", "space_group": "P-3m1", "property": "Bader charges", "method": {"name": "r²SCAN, with Bader's analysis of the density", "program": "our DFT code", "known_error": "In our tests on over 100 crystals, our DFT code's and VASP's mean charges of an element differed by 0.01 e in the median, and by about 0.3 e at most, in perchlorates, where our DFT code's match a calculation with all the electrons."}, "notes": ["Sites are numbered by element in the order of the structure's list, and are given only where an element's atoms differ by 0.05 e or more.", "A Bader charge is not an oxidation state: in a salt it's usually smaller, and in an alloy it also counts how the atoms share the space.", "Our own script averages the atoms' charges, and gives any maximum of the density on a bond between two like atoms of a non-metal or metalloid to those atoms.", "Electrons between the atoms, as in an electride, count as an atom's unless the density has a maximum there."], "structure": {"cell": {"a": 4.361, "c": 5.253}, "sites": [["Ti", "2d", "1/3", "2/3", 0.1898], ["Rh", "2d", "1/3", "2/3", 0.7008], ["Zn", "1a", 0, 0, 0], ["Zn", "1b", 0, 0, 0.5]], "relaxed_in": "r²SCAN", "starting_structure": "a calculated one from the Open Quantum Materials Database"}, "values": {"mean_charges_e": {"Ti": 1.46, "Rh": -1.4, "Zn": -0.06}, "charges_of_unlike_sites_e": {"Zn1": -0.21, "Zn2": 0.1}, "mean_basin_volumes_Å3": {"Ti": 9.6, "Rh": 20.3, "Zn": 13.4}}, "ground_state": {"method": "r²SCAN", "program": "our DFT code", "energy_above_hull_meV_per_atom": 26, "magnetic_order": "none"}, "run_times": {"this_property": ["Our DFT code, r²SCAN single point with Bader charges (6 atoms, 1,152 k-points): 27 s on 4 vCPUs (Intel Xeon)."]}}